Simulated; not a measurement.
{"formula": "InAl7N8", "space_group": "Cm", "property": "piezoelectric response", "method": {"name": "r²SCAN, from the Berry phases and stresses of strained cells, the Born charges and the vibrations at Γ, at 0 K", "program": "dft", "known_error": "In our tests of r²SCAN on three crystals like wurtzite, d₃₃ was 2 to 20% from the measured one, and a soft crystal's coefficients, or those whose electrons' and atoms' parts largely cancel, can be much further off."}, "notes": ["The coefficients are the independent ones of one domain, in Voigt's notation, with x along a and y in the plane of a and b. e is for a held strain, and d for a free crystal.", "The remaining notes are on the crystal's structure and ground state.", "The gap in r²SCAN is typically 20 to 30% too narrow, by our tests."], "values": {"largest_longitudinal_e_C_per_m2": 1.35, "largest_longitudinal_d_pC_per_N": 4.9, "largest_shear_d_pC_per_N": 6.5, "size_of_hydrostatic_d_pC_per_N": 0.6, "largest_longitudinal_g_mV_m_per_N": 52.9, "largest_thickness_coupling_k2_percent": 5.6, "largest_shear_thickness_coupling_k2_percent": 6.2, "largest_clamped_film_e31f_C_per_m2": 0.96, "largest_harvesting_figure_GPa": 10.4, "e_C_per_m2": {"e11": 1.35, "e12": -0.57, "e13": -0.57, "e15": 0.01, "e24": 0.15, "e26": -0.33, "e31": 0.0, "e32": 0.15, "e33": -0.12, "e35": -0.33}, "d_pC_per_N": {"d11": 4.9, "d12": -2.2, "d13": -2.2, "d15": 0.1, "d24": 1.3, "d26": -3.2, "d31": 0.0, "d32": 0.6, "d33": -0.5, "d35": -3.1}, "elastic_constants_GPa": {"C11": 368, "C12": 105, "C13": 107, "C22": 368, "C23": 133, "C33": 373, "C44": 117, "C55": 108, "C66": 107, "C15": 1.1, "C25": 2.6, "C35": 1.1, "C46": 2.7}}, "structure": {"cell": {"a": 10.17, "b": 6.314, "c": 7.463, "beta": 132.77}, "sites": [["In", "2a", 0, 0, 0], ["Al", "2a", 0.0872, 0, 0.6678], ["Al", "2a", 0.5007, 0, 0.0077], ["Al", "2a", 0.5767, 0, 0.6676], ["Al", "4b", 0.2497, 0.2528, 0.5039], ["Al", "4b", 0.3372, 0.2498, 0.1753], ["N", "2a", 0.2086, 0, 0.0022], ["N", "2a", 0.277, 0, 0.6696], ["N", "2a", 0.6919, 0, 0.0059], ["N", "2a", 0.7505, 0, 0.6437], ["N", "4b", 0.0273, 0.2674, 0.1858], ["N", "4b", 0.4389, 0.2528, 0.5055]], "relaxed_in": "r²SCAN", "starting_structure": "an ordered model of a disordered alloy, made by putting other elements into a structure from the Materials Project or the Crystallography Open Database and relaxing it with the learned potential PET-OMat"}, "ground_state": {"method": "r²SCAN", "program": "dft", "energy_above_hull_meV_per_atom": 46, "magnetic_order": "none"}, "notes_on_the_results": {"notes": ["The longitudinal e is largest in size along a, at +1.35 C/m². Of that, −0.49 comes from the electrons with the atoms held, and +1.84 from the atoms' shifts.", "A plate's most nearly longitudinal thickness vibration has a coupling k² of up to 5.6%, with the plate's normal along a. Along it, the static permittivity with the cell held is 9.5, and the stiffness against stretching is 368 GPa. A shear thickness vibration's k² is up to 6.2%, with the normal along (x, y, z) = (−0.82, 0.49, 0.30). Its motion is along (x, y, z) = (0.53, 0.72, 0.45), with an e of 0.82 C/m² in size and a stiffness at zero field of 127 GPa. The static permittivity along that normal is 9.0.", "In a film that its substrate holds in the plane, the transverse coefficient e₃₁,f, which is the charge on its faces for a stretch in the plane, is up to 0.96 C/m² in size, with the film's normal along a. With that normal, e₃₁,f is −0.96 C/m² for a stretch along (x, y, z) = (0.00, 0.00, 1.00), against −0.95 for one across that. Of the −0.96, +0.44 comes from the electrons with the atoms held, and −1.40 from the atoms' shifts. The harvesting figure e₃₁,f²/ε is up to 10.4 GPa, with the normal along (x, y, z) = (1.00, 0.00, 0.01), where the film's relative permittivity is 10.0.", "In size, the largest longitudinal d is 4.9 pC/N, along a. The largest voltage coefficient g of a plate with electrodes on its faces, which is d over the free crystal's permittivity, both along its normal, is 52.9 mV m/N, along a. The largest shear coefficient of any cut is 6.5 pC/N in size, with the field along (x, y, z) = (−0.84, 0.47, 0.28), and the shear in a plane that contains the field. The hydrostatic coefficient, which is the polarisation that an equal pressure on all sides gives, is 0.6 pC/N in size."]}, "run_times": {"this_property": ["r²SCAN DFPT Γ-point phonons, permittivity and Born charges with their ground state (16 atoms, 63 k-points, 63-point k-mesh for the density and further k-points of its own for the field's response): 34 s on 16 vCPUs (Intel Xeon).", "r²SCAN single point with Berry-phase polarisation, 9 runs (16 atoms, 5×5×5 k-mesh): 24 s to 1.9 min each on 4 vCPUs, summing to 7.5 min.", "Together these used 39 vCPU-minutes."]}}